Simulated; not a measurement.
{"formula": "Sr2PtAu3Sn4", "space_group": "P-4m2", "property": "plasma frequency and Fermi velocity", "method": {"name": "r²SCAN", "program": "The DFT code and BoltzTraP2 26.3.1", "known_error": "In our tests on 28 metals, its plasma frequencies missed the measured ones by 13% in the median and were mostly too high, most of all in the magnets Fe and FeSn, at 1.7 and 2.6 times the measured."}, "notes": ["BoltzTraP2 interpolated the bands from 544 irreducible k-points. The sums over the Fermi surface are at 300 K, without spin–orbit coupling. The plasma frequency is Drude's, unscreened. All electrons are taken to have one mean free path λ, which isn't calculated. Correlations that make electrons heavier are left out."], "structure": {"cell": {"a": 4.712, "c": 11.144}, "sites": [["Sr", "2g", 0, 0.5, 0.2372], ["Pt", "1a", 0, 0, 0], ["Au", "1b", 0.5, 0.5, 0], ["Au", "2g", 0, 0.5, 0.6387], ["Sn", "1c", 0.5, 0.5, 0.5], ["Sn", "1d", 0, 0, 0.5], ["Sn", "2g", 0, 0.5, 0.8799]], "relaxed_in": "r²SCAN", "starting_structure": "a calculated one from the Alexandria database"}, "values": {"plasma_frequency_eV": 5.06, "rms_fermi_velocity_1e5_m_per_s": 7.44, "resistivity_times_mean_free_path_1e-16_ohm_m2": 15.1, "lowest_plasma_frequency_eV": 3.65, "highest_plasma_frequency_eV": 5.63, "resistivity_times_mean_free_path_along_best_axis_1e-16_ohm_m2": 12.1, "resistivity_times_mean_free_path_along_worst_axis_1e-16_ohm_m2": 29.6}, "ground_state": {"method": "r²SCAN", "program": "dft", "energy_above_hull_meV_per_atom": 35, "magnetic_order": "none"}, "notes_on_the_results": {"notes": ["The plasma frequency is 5.63 eV in the ab plane and 3.65 along c, with a root mean square of 5.06. On their own k-mesh, these sums have 0.44 states per eV and atom at the Fermi level.", "The resistivity times λ is 12.1 × 10⁻¹⁶ Ω m² in the ab plane and 29.6 along c, with a harmonic mean of 15.1."]}, "run_times": {"this_property": ["r²SCAN single point with band energies (10 atoms, 196 k-points, bands at 40 k-points): 35 s on 4 vCPUs (AMD EPYC).", "r²SCAN single point with band energies, 6 runs (10 atoms, 196 k-points): from 16 s (bands at 92 k-points) to 50 s (bands at 320 k-points) on 16 vCPUs (AMD EPYC), summing to 3.4 min.", "BoltzTraP2, band interpolation and Boltzmann transport, 4 runs (10 atoms): from 8 s (5 bands, 40 irreducible k-points) to 9 s (6 bands, 92 irreducible k-points) on 4 vCPUs (AMD EPYC), summing to 33 s.", "Together these used 58 vCPU-minutes."]}}